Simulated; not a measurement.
{"film": "amorphous In–Zn oxide (In:Zn = 1:5)", "defect": "one added H", "series": "Added H atoms in amorphous In–Zn oxide (In:Zn = 1:5), from site to site", "method": "Plane-wave PAW DFT in our DFT code, at the one k-point (¼, ¼, ¼) and at the film's own fixed lattice. r²SCAN found the structures, with the middle of a smooth cutoff at 330 eV in the searches and then at 540 eV. HSE06, DD-PBE0 and HISS are single points at those structures, at 510 eV. DD-PBE0 has 1/ε∞ = 0.253 of exact exchange, by the film's calculated ε∞, and HISS is a double range-separated hybrid. An even number of electrons was relaxed without spin, and then tested for a lower magnetic state in r²SCAN, but in the hybrids only at saddles with a narrow gap. \"HSE06, relaxed\" is no single point, but has each structure converged again in HSE06. At each charge DFT relaxed starting structures about the site, and for a full shell that stayed there a learned potential proposed more. The lowest form at the site was taken, which needn't be the lowest in the cell. Where hops were searched, it then settled, step by step, into any lower minimum that it reaches with its electrons kept, either over less than 0.2 eV or, if that minimum is no hop away, by a way no higher than its lowest hop. Values are for the settled form unless they say otherwise. H was searched throughout one sphere, of radius 3.5 Å about an O, so its forms lie at different places. At +1 it's a hydroxyl. At −1 it was searched as H⁻ on metal, and separately as a hydroxyl beside two electrons that metals trap within 4.2 Å of the H, and a level takes the lower of those in each method unless it says otherwise. That second search mostly began by drawing two metals together as the O between them made way. It had no learned potential, hops or settling, so how fast its form arises is unknown, and charge 0 wasn't started from it. A formation energy has the Fermi level at the conduction edge, counts O from ½O₂ and H from ½H₂ at rest, and has Kumagai and Oba's correction for a charge's images. A level (q/q′) is the Fermi level at which those charges tie. Levels are counted from the same method's conduction edge in the perfect cell, with its atoms at rest, so a negative one is in the gap and a positive one in the band. That edge is at Γ, from a 2×2×2 mesh. Electrons that spread over more than a quarter of the atoms are the band's, and give no value. Atoms' shares and charges, lengths and harmonic wavenumbers are r²SCAN's. A free energy adds the ideal gas and three modes for each atom that comes or goes, and no other change in the film's vibrations or edges. To see whether the glass itself had relaxed, each full shell's form was undone, with any missing O put back in the best of up to 25 holes. A form one hop away wasn't, and may include such a gain. It's the end of one of the lowest few hops, and others may end lower. In, Ga and Zn count as bonded to O within 2.65, 2.35 and 2.5 Å, and to H within 2.45, 2.2 and 2.25. A bond to O is broken or made if it passes that by 0.15 Å on both sides. Coordinates are in Å from the O, the vacant site, the H or the middle of two H.", "film's_making": "The film is modelled by 6 cubic, periodic and stoichiometric cells of 150 atoms, with no surface and no hydrogen of their own. A learned potential cooled each from a melt, at 30 K/ps from 1,900 to 700 K, at no pressure. Most compositions were cooled more slowly, but those like this one then tend to crystallise. 2 more of this film's cells were dropped for beginning to crystallise. r²SCAN relaxed the cells to zero pressure, though a cube keeps a shear stress of about 1 GPa, and aged them: it put a vacancy (neutral, and +2) or a proton at each O, or a hydride beside each metal atom, relaxed, undid that and relaxed again, and kept any form that was over 0.04 eV lower with no O–O or metal–metal bond. A wider search can still find lower ones. A sputtered or ALD film isn't made so, and its structure may differ.", "known_errors": "At 34 sites r²SCAN's search was repeated with twice the effort and another seed. Of their 60 forms, 49 kept their energy within 0.05 eV. Seven came out lower, by up to 0.4 eV (about 30% of r²SCAN's gap), and four higher, by up to 0.75. Forms in five compositions were relaxed again in cells eight times as large, in r²SCAN at the lower cutoff and with no new search. Some bare vacancies then gave their electrons to the band, and fell by 0.4 to 1.5 eV (30% of r²SCAN's gap or more), so the small cell can hold forms that a film wouldn't. They were all three neutral ones whose filled level lay within 0.3 eV of the conduction edge, three of 13 from there to 0.7, and seven of nine at +1 within 0.6, but none of 13 deeper forms. With electrons kept at the defect, 39 levels moved by 0.05 eV (root mean square; 4% of that gap), and 81 formation energies by 0.06, but 20 others, in which more than five atoms move over 0.5 Å, by 0.18 (15%). At the same structures, 16 r²SCAN levels differed in VASP by 0.04 eV, and 40 formation energies by 0.07 (root mean squares; 3 and 5% of the gap). From each method's conduction edge, 29 levels lay on average 0.57 eV higher in r²SCAN than in the RPA with G₀W₀'s edge, and 0.40 higher in HSE06 (19 and 14% of G₀W₀'s gap). DD-PBE0's and HISS's differed from the RPA's by 2 and 5% of it (root mean squares), though their gaps are 17% wider. Those tests were made before the hydroxyl was searched at −1. With about twice the starts its energy stayed within 0.05 eV at 17 of 24 sites, fell at six, by up to 0.3 eV (about 25% of r²SCAN's gap), and rose at one, by 0.4. A site then also starts from the whole cell's other minima, which lowered about one in eight, by a median of 0.3 eV and up to 1.2. Others may be missed by as much. In cells eight times as large, 20 forms with two electrons trapped beside one H were relaxed again too. Five of the nine whose filled level lay over r²SCAN's conduction edge or within 0.3 eV of it gave them to the band, but none of 11 deeper ones. With their electrons kept, their levels moved by 0.05 eV (root mean square; 3% of r²SCAN's gap). With the hydroxyl, 13 r²SCAN levels differed in VASP by 0.02 eV (2% of the gap), and 11 lay on average 0.57 eV over the RPA's, HSE06's 0.36 over, DD-PBE0's 0.04 under and HISS's 0.06 over (19, 12, 1 and 2% of G₀W₀'s gap). The correction for images puts its whole charge at the H, which by a model of two point charges lowers its level by about 0.02 eV.", "lab_check": "We found no measured thermodynamic level or formation energy of this defect in an amorphous film, so those and their trends with composition are unchecked. r²SCAN and HSE06 make H a shallow donor in crystalline ZnO, In₂O₃ and β-Ga₂O₃, as H or muonium is observed to be, while DD-PBE0 and HISS put its (+1/−1) level 0.3 eV under β-Ga₂O₃'s conduction edge. In dense amorphous InGaZnO₄ each method makes the lowest H⁺ stabler than the lowest H⁻ up to the conduction edge, in all eight cells, and in HSE06 no neutral atom was stable at any of 58 sites, as measured carriers and muons imply. A hydroxyl beside two trapped electrons, which was searched after that check, is stabler than the cell's lowest H⁺ at the edge in one of them in DD-PBE0 and HISS, and in none in r²SCAN or HSE06. With no bar set, H⁻'s filled level there (at the 50 or so sites where it stood out from the valence band) was on average 27% shallower in HSE06 than a measured state that grows with H but may be OH's, and 3 to 6% deeper in HISS and DD-PBE0. Five of hydrogen's harmonic wavenumbers in crystalline ZnO and In₂O₃ were 5.3% from measured ones in r²SCAN (root mean square, with the stretches' anharmonicity taken out), which just misses our bar of 5%. HSE06's gap of amorphous InGaZnO₄ is 21% under measured ones, and DD-PBE0's and HISS's are 8 to 9% over.", "cell": {"atoms": "In12 Zn60 O78", "side_Å": 12.24, "film's_density_g/cm³": 5.92}, "site": "cell 3, site 145, an O that was chosen at random, apart from its cell's others", "cell's_gap_eV": {"r²SCAN": 0.87, "HSE06": 1.99, "DD-PBE0": 2.71, "HISS": 2.87, "HSE06, relaxed": 2.01}, "calculated_static_permittivity_in_the_correction": 12.1, "charges": [{"charge": "+1", "starting_structures": "53, of which 8 went to another place or bonding", "hydrogen_is": "a hydroxyl", "hydrogen": [{"nearest_O_Å": 0.967, "next_O_Å": 2.67, "between_those_O_Å": 2.94, "nearest_O's_metals": "Zn at 1.99 Å (5 O), Zn at 2.02 Å (4 O), Zn at 2.15 Å (5 O)", "Bader_charge_e": 0.53}], "from_the_chosen_site_Å": 3.37, "film's_change": {"furthest_move": "O by 0.97 Å", "move_over_0.5_Å": "2 O and 4 Zn", "bonds_broken": "4 Zn–O", "bonds_made": "3 Zn–O"}, "atoms_within_3.5_Å_xyz": "H 0.00 0.00 0.00; O 0.61 -0.15 0.73; Zn 1.75 -1.42 -0.35; Zn -0.68 -0.85 2.08; Zn 0.81 1.90 1.35; O 0.31 -2.40 -1.13; O 2.08 0.10 -1.70; Zn -1.78 1.14 -1.76; O -0.94 1.36 2.28; Zn 1.14 1.78 -1.98; O -2.62 1.27 -0.13; O 1.93 2.36 -0.20; Zn -0.47 -1.60 -2.67; Zn -1.35 -2.95 -0.35; O -0.86 -2.76 1.52; O -0.67 2.70 -2.08", "H's_wavenumbers_cm⁻¹": [3724, 758, 684], "formation_energy_eV": {"r²SCAN": -0.9, "HSE06": -0.76, "DD-PBE0": -0.45, "HISS": -0.6, "HSE06, relaxed": -0.74}, "of_which_the_images'_correction_in_r²SCAN_eV": 0.13}, {"charge": "0", "searched_without": "any start from the hydroxyl beside trapped electrons, which with one electron may be a form too, and the lowest", "starting_structures": "2, of which 1 trapped their charge elsewhere in the film and 1 gave electrons to the conduction band", "no_form": "r²SCAN found none here, and the hybrids weren't tried."}, {"charge": "−1", "searched_as": "H⁻ on metal", "starting_structures": "45, of which 5 went to another place or bonding and 11 gave electrons to the conduction band", "hydrogen_is": "H on metal", "hydrogen": [{"nearest_O_Å": 2.566, "its_metals": "Zn at 1.63 Å (3 O), Zn at 1.67 Å (3 O)", "Bader_charge_e": -0.41}], "from_the_chosen_site_Å": 2.16, "film's_change": {"furthest_move": "O by 1.67 Å", "move_over_0.5_Å": "3 O and 6 Zn", "bonds_broken": "7 Zn–O", "bonds_made": "1 In–O and 7 Zn–O"}, "atoms_within_3.5_Å_xyz": "H 0.00 0.00 0.00; Zn -1.38 0.85 -0.17; Zn 1.24 1.04 -0.38; O 2.52 -0.48 -0.07; O -2.31 0.01 -1.67; Zn 1.84 -1.76 1.33; O -0.82 2.70 -0.67; O 1.95 1.89 1.30; O -2.59 1.07 1.30; O 1.20 -0.80 2.88; Zn 1.01 1.20 2.83; O 0.57 -3.11 0.70; Zn 0.24 -3.03 -1.15; O 1.12 -2.01 -2.47; O 1.96 2.27 -1.75", "H's_wavenumbers_cm⁻¹": [1600, 1203, 407], "highest_filled_Kohn–Sham_level_with_over_8%_on_H,_where_near_or_over_the_valence_edge_eV": {"HSE06": -1.98, "DD-PBE0": -2.69, "HSE06, relaxed": -2.0}, "formation_energy_eV": {"r²SCAN": 0.53, "HSE06": 0.26, "DD-PBE0": -0.07, "HISS": -0.31, "HSE06, relaxed": 0.22}, "of_which_the_images'_correction_in_r²SCAN_eV": 0.12, "a_lower_form_one_hop_away": {"hop": "from H on metal to a hydroxyl", "barrier_in_r²SCAN_eV": 0.91, "formation_energy_eV": {"r²SCAN": 0.17, "HSE06": -0.12, "DD-PBE0": -0.44, "HISS": -0.51, "HSE06, relaxed": -0.15}}}, {"charge": "−1", "searched_as": "a hydroxyl beside two trapped electrons", "starting_structures": "97, of which 63 gave electrons to the conduction band, 3 trapped their charge elsewhere in the film and 2 went to another place or bonding", "hydrogen_is": "a hydroxyl", "hydrogen": [{"nearest_O_Å": 0.977, "next_O_Å": 2.07, "between_those_O_Å": 2.98, "nearest_O's_metals": "Zn at 2.04 Å (4 O), Zn at 2.06 Å (4 O), Zn at 2.09 Å (4 O)", "Bader_charge_e": 0.58}], "trapped_electrons": {"of_the_highest_filled_level": "Zn with 3 O has 13% (and gains 0.38 e), Zn with 3 O has 13% (and gains 0.46 e), Zn with 4 O has 10% (and gains 0.28 e)", "closest_of_those_metals": "Zn–Zn at 2.43 Å, against 2.99 in the perfect film"}, "from_the_chosen_site_Å": 2.93, "film's_change": {"furthest_move": "O by 1.78 Å", "move_over_0.5_Å": "2 O and 2 Zn", "bonds_broken": "4 Zn–O", "bonds_made": "2 Zn–O"}, "atoms_within_3.5_Å_xyz": "H 0.00 0.00 0.00; O -0.87 -0.17 -0.41; O 1.25 0.59 1.54; Zn -0.42 0.10 2.36; Zn 2.03 -0.34 -1.25; Zn -2.09 1.45 -0.12; Zn 1.14 2.22 0.54; Zn -1.62 -1.97 0.34; O 1.76 -1.91 -0.10; Zn -0.93 -0.09 -2.47; O 1.85 1.53 -1.14; O -0.77 -1.93 2.11; O 0.70 -1.18 -2.67; O -2.12 1.08 1.89; Zn 0.51 -2.73 -1.42; Zn 1.27 -2.36 1.73", "H's_wavenumbers_cm⁻¹": [3494, 886, 860], "trapped_electrons'_Kohn–Sham_level_eV": {"r²SCAN": -0.05, "HSE06": -0.69, "DD-PBE0": -1.37, "HISS": -1.23, "HSE06, relaxed": -0.72}, "formation_energy_eV": {"r²SCAN": 0.43, "HSE06": 0.16, "DD-PBE0": -0.16, "HISS": -0.23, "HSE06, relaxed": 0.13}, "of_which_the_images'_correction_in_r²SCAN_eV": 0.08, "relaxed_at_+1,_in_r²SCAN_at_the_lower_cutoff": {"over_the_form_given_at_+1_eV": 0.48, "film's_furthest_atom_from_its_first_place_Å": 1.7}}], "level_(+1/−1)_from_the_conduction_edge_eV": {"r²SCAN": 0.66, "HSE06": 0.46, "DD-PBE0": 0.14, "HISS": 0.14, "HSE06, relaxed": 0.44}, "that_level_with_each_form_at_−1_eV": {"searched as H⁻ on metal": {"r²SCAN": 0.72, "HSE06": 0.51, "DD-PBE0": 0.19, "HISS": 0.14, "HSE06, relaxed": 0.48}, "searched as a hydroxyl beside two trapped electrons": {"r²SCAN": 0.66, "HSE06": 0.46, "DD-PBE0": 0.14, "HISS": 0.18, "HSE06, relaxed": 0.44}}, "that_level_with_the_lower_forms_one_hop_away_eV": {"r²SCAN": 0.54, "HSE06": 0.32, "DD-PBE0": 0.01, "HISS": 0.05, "HSE06, relaxed": 0.29}, "stable_charge_at_the_conduction_edge,_before_any_hop": {"r²SCAN": "+1", "HSE06": "+1", "DD-PBE0": "+1", "HISS": "+1", "HSE06, relaxed": "+1"}, "those_methods_agree_on_it": true, "notes": ["At charge +1, it settled further once its search was pooled with another in this cell.", "In the first form at −1, the film doesn't go back once the defect is undone, but in r²SCAN stays 0.25 eV over where it began.", "In the second form at −1, in r²SCAN, the highest filled level lies over the conduction edge or within 0.3 eV of it, so in a larger cell the band may take its electrons.", "In the second form at −1, the film doesn't go back once the defect is undone, but in r²SCAN stays 0.09 eV over where it began."], "note_on_the_runs": "A run of rough relaxations has up to four, with the time of all and the steps of the longest.", "run_times": ["rough r²SCAN relaxations of a search, in our DFT code, 60 runs (150 to 151 atoms): 36 to 2,441 s each on 4 vCPUs (AMD EPYC, AMD EPYC 9755, Intel Xeon).", "relaxations with a learned potential, and not DFT, 2 runs (151 atoms): 5 to 6 s each on one shared H100.", "r²SCAN relaxation and single point, in our DFT code, 7 runs (150 to 151 atoms): 135 to 301 s each on 8 vCPUs (AMD EPYC, AMD EPYC 9755, Intel Xeon).", "single points in HSE06, DD-PBE0, HISS, with the search for lower states, in our DFT code, 4 runs (150 to 151 atoms): 35 to 43 s each on one H100.", "HSE06 relaxation and single point, in our DFT code, 4 runs (150 to 151 atoms): 19 to 22 s each on one H100.", "r²SCAN force constants by finite differences, in our DFT code, 3 runs (151 atoms): 324 to 605 s each on 8 vCPUs (AMD EPYC 9755, Intel Xeon).", "the molecule H₂ in each method, in our DFT code (2 atoms): 64 s on one H200.", "single points in r²SCAN, HSE06, DD-PBE0, HISS, with the search for lower states, in our DFT code (150 atoms): 119 s on one H100.", "single points in HSE06, with the search for lower states, in our DFT code (150 atoms): 34 s on one H100."]}